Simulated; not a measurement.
{"property": "hyperfine couplings of a paramagnetic defect, as ESR and ENDOR would see them", "host": "4H-SiC", "formula": "SiC", "defect": "N on a site of C next to an interstitial F", "symbol": "N_C–F_i", "charge": 1, "spin_S": "1/2", "lies_on": "the quasi-cubic site of C", "method": "Every coupling is calculated by DFT, and not measured, in the plane-wave PAW program VASP 6.6.1 (a patched build), with the tensors as in Szász, Hornos, Marsman and Gali (Phys. Rev. B 88, 075202). Each is under its method's name: the screened hybrid HSE06; DD-PBE0, an unscreened hybrid with a share of 1/ε∞ = 0.151 of exact exchange (with ε∞ from r²SCAN in our DFT code); the meta-GGA r²SCAN; or the GGA PBEsol. With less exact exchange a trapped carrier tends to spread further. The cell has 160 sites, on r²SCAN's lattice from our DFT code, with the Γ point alone, a cutoff of 400 eV and the PAW files C, F, N and Si_GW. The starting structure and the spin came from an earlier search over sites, shapes and spins, in r²SCAN and HSE06 in our DFT code. HSE06 relaxed it at that spin, aiming at forces under 0.05 eV/Å. Each method was then made self-consistent at that one structure and spin, from HSE06's orbitals. To show the one k-point's error, which is probably smaller in the hybrids, PBEsol was also run on a 2×2×2 Monkhorst–Pack mesh. The contact term includes VASP's perturbative term for the core's polarisation at C, F and N, which VASP finds with a GGA's potential in every method. It leaves out the frozen core's polarisation at Si. The calculation is scalar-relativistic, with no spin–orbit coupling, and so has no g shift and no orbital term. It has no vibrations either. Nuclear spins, moments and abundances are from EasySpin's table, after Stone (IAEA INDC(NDS)-0658 and 0650).", "lab_check": "For nuclei other than transition-metal guests' own, the method passed its check against 73 measured couplings of 45 centres: HSE06's median error in a coupling's size was 7%, with 65 within 30%. DD-PBE0's was 7%, r²SCAN's 10% and PBEsol's 19%. HSE06's median error in 16 measured quadrupole couplings' sizes was 8%, and 58 of 71 centres had the point group of their source's model. Signs weren't checked, and many of the measured values were read from abstracts or from others' tables. Another 8 measured centres have no finished calculation.", "known_error": "In tests in HSE06 on a few centres, the largest coupling of the atom with the most spin changed by up to 7% in a cell twice as large (5 centres, in SiC, AlN, Si₃N₄ and HfO₂), by up to 3% with a higher cutoff and finer grids (9 centres), and by under 1% when relaxed further (10). In the first two of those tests, weaker couplings changed by up to 11% and 6%. All of those were at the Γ point. For five more centres in smaller cells of InGaZnO₄, In₂O₃ and ZnO, three of them at a mean-value point, the higher cutoff and finer grids changed none by over 4%. In narrower gaps the spin reaches further, and the errors are larger: for Se⁺ in Si, in PBEsol, 512 sites on a mesh changed the nearest Si's coupling by about 20%, and a weaker one by over a factor of two. Each PAW file was tested on a few small radicals or free ions, against all-electron X2C in PySCF in the same functional, with the coupling's operator by our own code. Each isotope below has VASP's error in a for the worst test with s-like spin, and for the worst with pure p or d spin, whose a comes from polarisation alone, where there was such a test. Those errors are percentages of the all-electron HSE06 value, and a positive one lies on the side away from zero. With p or d spin, much of r²SCAN's and PBEsol's difference from HSE06 in a is this error in the core's treatment, so b and the atoms' spins compare the functionals more fairly. The field gradients weren't tested in that way. Quadrupole couplings of B, Zn, Ga, Ge and In may be somewhat off. Searching 61 defects again, with three times the random moves, found a lower state at 7 of their 183 stable charges (4%).", "definitions": "Couplings are for H = S·A·I, with the state's whole spin S, and include the sign of the isotope's magnetic moment. The isotropic part a is the contact term. The axial part b is half of the dipolar principal value of largest size, so an axial tensor has a + 2b along its axis and a − b across it. At g = 2, 28.0 MHz splits a line by 1 mT. Vzz is the electric field gradient's principal value of largest size, and η is |Vxx − Vyy|/|Vzz|. In the methods other than HSE06, b and Vzz are from the principal values whose axes lie nearest to HSE06's. An atom's spin is the net spin, in electrons, of all the space that is nearer to it than to any other atom, so a vacancy's is shared among its neighbours. The parts by angular momentum are those within its PAW sphere, which misses much of a diffuse orbital and can take in some of a neighbour's. Places are in Å from the defect's middle. They and the axes are in the Cartesian frame of the primitive cell below. A small v is a vacancy.", "notes": ["In the search this charge was never the lowest, at any Fermi level in the gap, so it would be seen only out of equilibrium, as after light or irradiation."], "structure_in_HSE06": {"in_words": "One N lies 0.78 Å from a 4-fold site of C, with 3 Si at 1.79 to 1.91 Å and 1 F at 1.95 Å. One F lies between the sites, with 2 Si at 1.63 to 2.00 Å and 1 N at 1.95 Å. Those two atoms are 1.95 Å apart.", "atoms_as_element_x_y_z_spin": ["N -0.38 -0.22 0.87 0.65", "F 0.38 0.22 -0.87 0.08", "Si -0.19 -0.11 -2.36 0.00", "Si -0.29 -2.01 0.86 0.00", "Si -1.88 0.75 0.86 0.00", "Si 1.28 0.74 0.85 -0.01", "C -0.27 1.71 -2.59 0.01", "C 1.35 -1.10 -2.59 0.01", "Si -0.26 -0.15 3.30 0.00", "C -0.26 -1.97 2.73 0.07", "C -1.84 0.76 2.73 0.07", "C 1.25 2.48 0.11 0.00", "C 2.77 -0.16 0.11 0.00", "Si 1.27 2.51 -1.81 0.00", "Si 2.81 -0.16 -1.81 0.00"]}, "spin_on_all_atoms_by_element": {"HSE06": {"C": 0.24, "F": 0.08, "N": 0.65, "Si": 0.03}, "DD-PBE0": {"C": 0.27, "F": 0.08, "N": 0.61, "Si": 0.04}, "r²SCAN": {"C": 0.28, "F": 0.08, "N": 0.61, "Si": 0.03}, "PBEsol": {"C": 0.37, "F": 0.08, "N": 0.48, "Si": 0.07}, "PBEsol on the mesh": {"C": 0.34, "F": 0.08, "N": 0.51, "Si": 0.07}}, "isotopes": {"¹⁹F": {"I": "1/2", "γ/2π_MHz/T": 40.078, "natural_abundance_percent": 100.0, "tests_on_radicals": {"with s-like spin": {"all_electron_a_in_HSE06_MHz": 999, "VASP's_error_percent": {"HSE06": -1, "r²SCAN": 7, "PBEsol": 0}}, "with pure p spin": {"all_electron_a_in_HSE06_MHz": 153, "VASP's_error_percent": {"HSE06": 32, "r²SCAN": 205, "PBEsol": 59}}, "VASP's_error_in_b_in_HSE06_percent": 1}}, "¹⁴N": {"I": "1", "γ/2π_MHz/T": 3.078, "Q_barn": 0.02044, "natural_abundance_percent": 99.632, "tests_on_radicals": {"with s-like spin": {"all_electron_a_in_HSE06_MHz": 127, "VASP's_error_percent": {"HSE06": 2, "r²SCAN": 13, "PBEsol": 5}}, "with pure p spin": {"all_electron_a_in_HSE06_MHz": 26.2, "VASP's_error_percent": {"HSE06": 6, "r²SCAN": 67, "PBEsol": 22}}, "VASP's_error_in_b_in_HSE06_percent": 3}}, "¹³C": {"I": "1/2", "γ/2π_MHz/T": 10.708, "natural_abundance_percent": 1.07, "tests_on_radicals": {"with s-like spin": {"all_electron_a_in_HSE06_MHz": 288, "VASP's_error_percent": {"HSE06": 1, "r²SCAN": 9, "PBEsol": 5}}, "with pure p spin": {"all_electron_a_in_HSE06_MHz": 83.2, "VASP's_error_percent": {"HSE06": 5, "r²SCAN": 40, "PBEsol": 19}}, "VASP's_error_in_b_in_HSE06_percent": 3}}, "²⁹Si": {"I": "1/2", "γ/2π_MHz/T": -8.465, "natural_abundance_percent": 4.6832, "tests_on_radicals": {"with s-like spin": {"all_electron_a_in_HSE06_MHz": -416, "VASP's_error_percent": {"HSE06": 1, "r²SCAN": -5, "PBEsol": 2}}, "with pure p spin": {"all_electron_a_in_HSE06_MHz": -145, "VASP's_error_percent": {"HSE06": 3, "r²SCAN": -15, "PBEsol": 8}}, "VASP's_error_in_b_in_HSE06_percent": -1}}}, "about_the_shells": "No symmetry was imposed on the runs. The approximate point group has those of the crystal's operations that keep the nearby atoms within 0.07 Å (0.2 Å in a flexible network, if its bonds match), and the main spins and their couplings within 15%, in HSE06 or on a mesh if one was run. Spins and tensors are averaged over it, since the supercell and its k-point often have less symmetry than the defect. Where they split like nuclei by more than that, the group found is too low. A shell is the nuclei of one element that lie about as far from the defect's middle and whose principal values match within about 5% of the largest, by symmetry or by chance. Its values are their mean, and its place, neighbours and axis are those of one of them. Only the defect's own atoms, those with the most spin and the most strongly coupled are given, and none that lies nearly as close to the defect's image in the next cell. The values are for one frozen structure, whose spin can be gathered on fewer atoms than ESR finds. A real centre that hops or tunnels between like distortions shows their average, and one on another of the host's sites may differ.", "approximate_point_group": "Cs", "shells": [{"nucleus": "¹⁹F", "count": 1, "role": "the defect's own", "place_Å": "0.38 0.22 -0.87", "from_the_nearest_atom_with_the_most_spin_Å": 1.95, "neighbours": "2 Si at 1.63 to 2.00 Å", "spin_on_each_atom": {"HSE06": 0.082, "DD-PBE0": 0.083, "r²SCAN": 0.082, "PBEsol": 0.078, "PBEsol on the mesh": 0.084}, "spin_in_its_sphere_in_HSE06": {"s": 0.006, "p": 0.071}, "isotropic_a_MHz": {"HSE06": 538, "DD-PBE0": 489, "r²SCAN": 521, "PBEsol": 372, "PBEsol on the mesh": 384}, "core's_part_of_a_in_HSE06_MHz": -108, "axial_b_MHz": {"HSE06": 165, "DD-PBE0": 166, "r²SCAN": 165, "PBEsol": 151, "PBEsol on the mesh": 163}, "principal_values_in_HSE06_MHz": [868, 374, 372], "axis_of_b_in_HSE06": "-0.48 -0.27 0.84"}, {"nucleus": "¹⁴N", "count": 1, "role": "the defect's own and the one with the most spin in HSE06", "place_Å": "-0.38 -0.22 0.87", "neighbours": "3 Si at 1.79 to 1.91 Å and 1 F at 1.95 Å", "spin_on_each_atom": {"HSE06": 0.649, "DD-PBE0": 0.606, "r²SCAN": 0.613, "PBEsol": 0.477, "PBEsol on the mesh": 0.51}, "spin_in_its_sphere_in_HSE06": {"s": 0.021, "p": 0.471}, "isotropic_a_MHz": {"HSE06": 34.2, "DD-PBE0": 28.9, "r²SCAN": 51.6, "PBEsol": 20.4, "PBEsol on the mesh": 21.4}, "core's_part_of_a_in_HSE06_MHz": -36.1, "axial_b_MHz": {"HSE06": 35.5, "DD-PBE0": 33.4, "r²SCAN": 34.2, "PBEsol": 25.8, "PBEsol on the mesh": 27.7}, "principal_values_in_HSE06_MHz": [105, -1.56, -1.09], "axis_of_b_in_HSE06": "-0.16 -0.09 0.98", "quadrupole_coupling_eQVzz/h_MHz": {"HSE06": 2.73, "DD-PBE0": 2.41, "r²SCAN": 2.39, "PBEsol": 1.37, "PBEsol on the mesh": 1.59}, "η_in_HSE06": 0.05}, {"nucleus": "¹³C", "count": 2, "place_Å": "-0.26 -1.97 2.73", "from_the_nearest_atom_with_the_most_spin_Å": 2.55, "neighbours": "4 Si at 1.87 to 1.91 Å", "spin_on_each_atom": {"HSE06": 0.072, "DD-PBE0": 0.075, "r²SCAN": 0.075, "PBEsol": 0.076, "PBEsol on the mesh": 0.079}, "spin_in_its_sphere_in_HSE06": {"s": 0.005, "p": 0.043}, "isotropic_a_MHz": {"HSE06": 25.1, "DD-PBE0": 23.1, "r²SCAN": 27.9, "PBEsol": 19.2, "PBEsol on the mesh": 17.2}, "core's_part_of_a_in_HSE06_MHz": -8.29, "axial_b_MHz": {"HSE06": 8.16, "DD-PBE0": 8.46, "r²SCAN": 8.59, "PBEsol": 8.23, "PBEsol on the mesh": 8.55}, "principal_values_in_HSE06_MHz": [41.4, 17.2, 16.5], "axis_of_b_in_HSE06": "0.03 -0.64 0.77"}, {"nucleus": "²⁹Si", "count": 1, "place_Å": "-0.26 -0.15 3.30", "from_the_nearest_atom_with_the_most_spin_Å": 2.44, "neighbours": "4 C at 1.87 to 1.91 Å", "spin_on_each_atom": {"HSE06": 0.0, "DD-PBE0": 0.001, "r²SCAN": -0.001, "PBEsol": 0.003, "PBEsol on the mesh": 0.004}, "spin_in_its_sphere_in_HSE06": {"s": 0.002, "p": -0.004, "d": 0.002}, "isotropic_a_MHz": {"PBEsol": -16.7, "PBEsol on the mesh": -23.6}, "axial_b_MHz": {"HSE06": -0.28, "DD-PBE0": -0.21, "r²SCAN": -0.32, "PBEsol": 0.01, "PBEsol on the mesh": -0.01}, "principal_values_in_HSE06_MHz": [-21.5, -20.7, -20.6], "axis_of_b_in_HSE06": "0.86 0.50 0.14"}, {"nucleus": "²⁹Si", "count": 2, "place_Å": "-0.29 -2.01 0.86", "from_the_nearest_atom_with_the_most_spin_Å": 1.79, "neighbours": "1 N at 1.79 Å and 3 C at 1.86 to 1.88 Å", "spin_on_each_atom": {"HSE06": -0.001, "DD-PBE0": 0.002, "r²SCAN": -0.002, "PBEsol": 0.007, "PBEsol on the mesh": 0.006}, "spin_in_its_sphere_in_HSE06": {"s": -0.002, "p": -0.008, "d": 0.007}, "isotropic_a_MHz": {"HSE06": 11.7, "DD-PBE0": 8.65, "r²SCAN": 9.88, "PBEsol": 2.13, "PBEsol on the mesh": 3.86}, "axial_b_MHz": {"HSE06": -0.96, "DD-PBE0": -1.06, "r²SCAN": -0.94, "PBEsol": -1.31, "PBEsol on the mesh": -1.21}, "principal_values_in_HSE06_MHz": [13.5, 11.8, 9.77]}, {"nucleus": "²⁹Si", "count": 2, "caution": "Some of these results are doubtful; see the notes after them.", "place_Å": "1.30 -2.83 3.29", "from_the_nearest_atom_with_the_most_spin_Å": 3.94, "neighbours": "4 C at 1.87 to 1.88 Å", "spin_on_each_atom": {"HSE06": 0.007, "DD-PBE0": 0.007, "r²SCAN": 0.007, "PBEsol": 0.008, "PBEsol on the mesh": 0.008}, "spin_in_its_sphere_in_HSE06": {"s": 0.001, "p": 0.003, "d": 0.002}, "isotropic_a_MHz": {"HSE06": -4.46, "DD-PBE0": -4.65, "r²SCAN": -4.66, "PBEsol": -4.86, "PBEsol on the mesh": -1.76}, "axial_b_MHz": {"HSE06": -1.32, "DD-PBE0": -1.39, "r²SCAN": -1.37, "PBEsol": -1.35, "PBEsol on the mesh": -1.42}, "principal_values_in_HSE06_MHz": [-7.1, -3.24, -3.03], "axis_of_b_in_HSE06": "0.89 -0.31 0.33", "notes_on_the_results": {"caution": ["Between the one k-point and the mesh, PBEsol differs by over a third in this shell's largest hyperfine coupling, so every method is rough there."]}}, {"nucleus": "¹³C", "count": 2, "place_Å": "1.25 -2.77 0.09", "from_the_nearest_atom_with_the_most_spin_Å": 3.12, "neighbours": "4 Si at 1.88 to 1.92 Å", "spin_on_each_atom": {"HSE06": 0.011, "DD-PBE0": 0.012, "r²SCAN": 0.012, "PBEsol": 0.015, "PBEsol on the mesh": 0.014}, "spin_in_its_sphere_in_HSE06": {"s": 0.001, "p": 0.006}, "isotropic_a_MHz": {"HSE06": 3.38, "DD-PBE0": 3.25, "r²SCAN": 3.9, "PBEsol": 2.98, "PBEsol on the mesh": 2.55}, "core's_part_of_a_in_HSE06_MHz": -1.22, "axial_b_MHz": {"HSE06": 1.51, "DD-PBE0": 1.62, "r²SCAN": 1.63, "PBEsol": 1.8, "PBEsol on the mesh": 1.77}, "principal_values_in_HSE06_MHz": [6.41, 2.0, 1.75], "axis_of_b_in_HSE06": "0.62 -0.57 -0.53"}, {"nucleus": "¹³C", "count": 1, "place_Å": "-0.26 -0.15 5.18", "from_the_nearest_atom_with_the_most_spin_Å": 4.31, "neighbours": "4 Si at 1.87 to 1.89 Å", "spin_on_each_atom": {"HSE06": 0.004, "DD-PBE0": 0.003, "r²SCAN": 0.003, "PBEsol": 0.001, "PBEsol on the mesh": 0.002}, "spin_in_its_sphere_in_HSE06": {"s": 0.001, "p": 0.002}, "isotropic_a_MHz": {"HSE06": 3.96, "DD-PBE0": 4.07, "r²SCAN": 4.09, "PBEsol": 4.53, "PBEsol on the mesh": 5.08}, "core's_part_of_a_in_HSE06_MHz": -0.25, "axial_b_MHz": {"HSE06": 0.53, "DD-PBE0": 0.45, "r²SCAN": 0.42, "PBEsol": 0.2, "PBEsol on the mesh": 0.32}, "principal_values_in_HSE06_MHz": [5.02, 3.46, 3.4], "axis_of_b_in_HSE06": "0.15 0.09 0.98"}], "agreement_between_methods": {"about": "Each is against HSE06. The overlap is 1 − Σ|s − s′|/Σ(|s| + |s′|) over all atoms, and is 1 where their spins are the same. The counts and the mean are over the shells above that have a principal value of 5 MHz or more in HSE06, and the mean is of the changes' sizes, in the principal value whose axis lies nearest to that of HSE06's largest.", "DD-PBE0": {"overlap_of_the_atoms'_spins": 0.96, "shells_with_the_same_sign_of_a": "8 of 8", "same_strongest_shell": true, "mean_change_in_the_largest_principal_value_percent": 6}, "r²SCAN": {"overlap_of_the_atoms'_spins": 0.96, "shells_with_the_same_sign_of_a": "8 of 8", "same_strongest_shell": true, "mean_change_in_the_largest_principal_value_percent": 8}, "PBEsol": {"overlap_of_the_atoms'_spins": 0.82, "shells_with_the_same_sign_of_a": "8 of 8", "same_strongest_shell": true, "mean_change_in_the_largest_principal_value_percent": 22}}, "host_crystal": {"space_group": "P6_3mc", "primitive_cell_Å": ["3.0779 0.0000 0.0000", "-1.5390 2.6655 0.0000", "0.0000 0.0000 10.0772"], "supercell_matrix": [[0, 4, 0], [2, -1, -1], [-5, -2, 0]], "nearest_image_Å": 12.3}, "run_times": ["a rough start in PBEsol or PBEsol+U, an HSE06 relaxation, and the couplings in HSE06 and then in the three other methods, and in PBEsol on a mesh, in VASP (161 atoms): 3,340 s on 16 vCPUs (Intel Xeon)."]}